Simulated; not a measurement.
{"formula": "Lu5GaS9", "space_group": "P-1", "property": "point defect", "of": {"defect": "Mg on Ga's site"}, "method": {"name": "r²SCAN supercell at one k-point, searched from several starting structures in PBEsol, corrected for its size, and set against HSE06's band edges", "program": "VASP 6.6.1, with our DFT code for the band edges and the permittivity, and pydefect 0.10.1 for the correction", "known_error": "Twenty-four acceptors' levels were 0.26 eV from measured ones on average, and mostly too deep, and localised holes were up to 0.8 eV too deep; formation energies were 0.5 eV off for Schottky and Frenkel pairs, nearly all in halides, and a like calculation of neutral oxygen vacancies was 0.8 eV off."}, "notes": ["Charges from +3 to −1 were calculated, in a supercell of 60 atoms whose images lie 11.4 Å apart. There, at one mean-value k-point, away from Γ, VASP relaxed 20 defect structures with PBEsol, and then, with r²SCAN, the best at each charge that the defect held. A relaxation stops, often at its first step in the second functional, once it is predicted to gain under 4 meV more in the first or 8 meV in the second, and that gain is counted. One that runs out of steps may have up to 50 meV left. The size correction (after Kumagai and Oba) uses a static permittivity of 12.2 to 13.5 by axis.", "The remaining notes are on the crystal's structure and ground state.", "The gap in r²SCAN is typically 20 to 30% too narrow, by our tests."], "structure": {"cell": {"a": 7.745, "b": 10.045, "c": 10.147, "alpha": 106.29, "beta": 100.27, "gamma": 101.86}, "sites": [["Lu", "2i", 0.0358, 0.1891, 0.4565], ["Lu", "2i", 0.1375, 0.8537, 0.2227], ["Lu", "2i", 0.2486, 0.4896, 0.0101], ["Lu", "2i", 0.3097, 0.8218, 0.8782], ["Lu", "2i", 0.361, 0.1575, 0.7668], ["Ga", "2i", 0.3772, 0.5978, 0.4747], ["S", "2i", 0.0484, 0.6678, 0.9572], ["S", "2i", 0.0869, 0.9819, 0.8147], ["S", "2i", 0.1396, 0.3217, 0.7359], ["S", "2i", 0.1884, 0.6634, 0.6097], ["S", "2i", 0.2324, 0.0038, 0.4942], ["S", "2i", 0.3258, 0.3508, 0.3996], ["S", "2i", 0.3493, 0.6766, 0.2794], ["S", "2i", 0.418, 0.9923, 0.1545], ["S", "2i", 0.4801, 0.3338, 0.0393]], "relaxed_in": "r²SCAN", "starting_structure": "a measured one from the Crystallography Open Database"}, "values": {"host_band_gap_eV": 2.76, "stable_charges": [3, 0, -1], "transition_levels": [{"charges": "+3/0", "above_valence_band_eV": 0.32, "below_conduction_band_eV": 2.43}, {"charges": "0/-1", "above_valence_band_eV": 0.64, "below_conduction_band_eV": 2.12, "kind": "hole localised at the defect"}], "formation_energy_with_fermi_level_at_valence_band_top_eV": {"+3": 0.47, "+2": 0.98, "+1": 1.32, "0": 1.44, "-1": 2.08}, "formation_energy_with_fermi_level_in_mid_gap_eV": 0.71, "growth_for_these_energies": {"favours_the_defect": "most", "chemical_potentials_from_elements_at_0_K_eV": {"Mg": -3.5, "Ga": -2.04}, "in_equilibrium_with": ["elemental S", "solid Lu₂S₃ (structure by analogy)", "solid MgGa₂S₄ from the Materials Project"]}, "unpaired_electrons": {"+3": 0, "0": 1, "-1": 0}, "capture_of_a_carrier": {"charge_before": 0, "captures": "electron", "zero_phonon_line_eV": 2.12, "relaxation_energy_eV": 0.63, "mean_phonon_energy_meV": 27, "huang_rhys_factor": 23.9, "classical_barrier_to_nonradiative_capture_eV": 0.87, "emission_peak_if_radiative_eV": 1.48, "emission_width_at_300_K_eV": 0.44}}, "ground_state": {"method": "r²SCAN", "program": "our DFT code", "energy_above_hull_meV_per_atom": 0, "magnetic_order": "none"}, "notes_on_the_results": {"notes": ["Aligned by the mean electrostatic potential, HSE06's valence-band top lies 0.39 eV below r²SCAN's, and its conduction-band bottom 0.20 eV above r²SCAN's, whose gap is 2.17 eV with the supercell's settings. Unless it is said below, a deep level stays put while those edges move, so its depth changes by that edge's shift.", "The level (+3/0) takes more than one electron at once (negative U), and there the charge +2 lies 0.19 eV higher and +1 lies 0.21 eV higher. At the level (0/−1) the hole is localised on a single S (one with 1 Ga, 1 Lu and 1 Mg neighbours). Its energy is taken from the orbital that it empties, in the distorted cell with that orbital filled, since r²SCAN would spread it out, and moves with the valence-band top from r²SCAN to HSE06.", "At a charge of −1, it has 4 S at 2.38 to 2.45 Å, where Ga had 4 S at 2.25 to 2.32 Å. At a charge of +3, it has 5 S at 2.44 to 2.83 Å, where Ga had 4 S at 2.25 to 2.32 Å (of which 1 S is now 4.10 Å away), and lies 2.2 Å off the site, and one S atom has moved 2.2 Å towards the defect's site, and two S have formed a bond of 2.01 Å. At a charge of 0 the defect has the localised hole. 72% of its orbital is on one S. The S's bond to Ga, of 2.27 Å, lengthens by 0.08 Å, its bond to Mg, of 2.45 Å, lengthens by 0.10 Å, and its bond to Lu, of 2.64 Å, lengthens by 0.18 Å. The S moves 0.22 Å relative to those neighbours.", "At a charge of +1 it or the atoms near it can rearrange, but the best such structure that was found misses being stable by 0.21 eV where it comes nearest: it has 4 S at 2.42 to 2.77 Å, where Ga had 4 S at 2.25 to 2.32 Å (of which 1 S is now 3.55 Å away), and lies 1.6 Å off the site, and one S atom has moved 1.3 Å towards the defect's site, and two S have formed a bond of 2.09 Å.", "At a charge of 0 the defect can capture an electron from the conduction-band bottom, which frees 2.12 eV. The atoms then move, by 4.1 amu^½ Å in mass-weighted distance, and give 0.63 eV to phonons, so the emission peaks at 1.48 eV. Of that relaxation, 0.18 eV is the correction for the cell's size, mostly for the ions' polarisation beyond it. The motion and its forces are only those within the cell. By the forces that set off that motion, the phonons' mean energy is 27 meV, and so the Huang–Rhys factor is 24. That makes the band 0.31 eV wide at half its height in the cold, and 0.44 eV at 300 K. The two states' parabolas cross 0.87 eV up, which is the classical barrier to capture without light. Any error in HSE06's gap passes into these energies. Stiff modes rule the phonons' mean energy, so the Huang–Rhys factor is a lower bound. In our tests in GaN, this method's emission peaks were 0.15 to 0.9 eV too low.", "With the Fermi level less than 0.67 eV below the conduction-band bottom its energy is below zero, so it would form until it had pushed the Fermi level back.", "At a charge of +3 it has moved so far that it is really an interstitial beside a vacancy. This Mg has no valence electron left to give once the defect's charge is −1, so at +3 the further holes are on the host's atoms. Only the nearest neighbours are listed, so longer bonds may be left out. HSE06 often makes so wide a gap too narrow, by a few tenths of an eV or, in the widest, by over 2 eV, so levels may lie further from one edge or both than is given, and one just inside the true gap may be missed. The edges' error also passes into the formation energies of charged states, and of those with a shallow or localised carrier."]}, "run_times": {"this_property": ["Our DFT code, r²SCAN single point (30 atoms, 12 k-points): 46 s on 4 vCPUs (Intel Xeon).", "Our DFT code, HSE06 single point (30 atoms, 12 k-points): 3.4 min on 32 vCPUs (Intel Xeon).", "Our DFT code, r²SCAN single point with band energies (30 atoms, 36 k-points, bands at 4 k-points): 12 s on 16 vCPUs (AMD EPYC).", "Our DFT code, r²SCAN DFPT Γ-point phonons, permittivity and Born charges with their ground state (30 atoms, 36 k-points, further k-points of its own for the field's response): 5.4 min on 16 vCPUs (AMD EPYC).", "pydefect, finite-size charge corrections, 26 runs: 2 to 4 s each on 4 vCPUs, summing to 63 s.", "Its runs, timed or not, include those on the perfect crystal, and any on an element, but not those behind its hull of competing phases."]}}